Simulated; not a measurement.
{"formula": "AgHg2GaS4", "space_group": "I-42m", "property": "band gap", "method": {"name": "HSE06, without phonons or spin–orbit coupling, but for the values that name the coupling", "program": "dft", "known_error": "In our tests on 80 compounds of Cu or Ag, HSE06 missed the measured gap by 0.35 eV on average, and was usually too narrow."}, "notes": ["The change that spin–orbit coupling makes to the gap is from HSE06 made self-consistent with it."], "structure": {"cell": {"a": 5.842, "c": 11.123}, "sites": [["Ag", "2a", 0, 0, 0], ["Hg", "4d", 0, 0.5, 0.25], ["Ga", "2b", 0, 0, 0.5], ["S", "8i", 0.2304, 0.2304, 0.3856]], "relaxed_in": "r²SCAN", "starting_structure": "a calculated one, made by putting other elements into a structure from the Materials Project or the Crystallography Open Database and relaxing it with the learned potential PET-OMat"}, "values": {"band_gap_eV": 1.19, "gap_type": "direct", "valence_top_at": "Γ", "conduction_bottom_at": "Γ", "least_direct_gap_eV": 1.19, "band_gap_with_spin_orbit_eV": 1.18, "least_direct_gap_with_spin_orbit_eV": 1.18}, "ground_state": {"method": "r²SCAN", "program": "dft", "energy_above_hull_meV_per_atom": 18, "band_gap_eV": 0.54, "band_gap_with_spin_orbit_eV": 0.52, "magnetic_order": "none"}, "run_times": {"this_property": ["HSE06 single point with band energies (8 atoms, 75 k-points, bands at 1 k-point): 21 s on 16 vCPUs (AMD EPYC).", "HSE06 single point (8 atoms, 16 k-points): 7 s on 16 vCPUs (AMD EPYC).", "HSE06+SOC single point (8 atoms, 16 k-points): 30 s on 16 vCPUs (AMD EPYC).", "Together these used 15 vCPU-minutes."]}}